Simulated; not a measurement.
{"formula": "Li6Sr3Pb5", "space_group": "Immm", "property": "orbital make-up of the electronic states", "method": {"name": "r²SCAN, with Löwdin's projections of the states", "program": "our DFT code", "known_error": "In our tests on 61 crystals, our DFT code and VASP agreed within 0.05 eV on a centre and 1 point on a share nine times in ten, but another choice of orbitals often changes a share by 10 to 60% of itself, and typically moves a centre by 0.1 eV, or by 0.3 for an early metal's d and 0.7 for a metal's p."}, "notes": ["Our DFT code projects the states on free atoms' orbitals, made orthogonal by Löwdin's method, and our own script averages over energy, so counts and shares are approximate.", "A shell's centre is the mean energy of the middle 80% of its filled states, over all its element's atoms, and its marks are the means around their 10% and 90% points. Its count includes its share of the bonds, so a formally empty shell has one too.", "Energies are from the Fermi level, and states are counted down to −17 eV. A shell may have gaps between its marks, so its centre is a mean and needn't be a level. Weight in a distant band can pull a mark far out, and the centre too.", "Densities of states are of both spins, and are converged to about 5%, except beside narrow peaks and in dips. Those at the Fermi level are averaged over about 0.1 eV, so beside a steep edge they take in its tail.", "The rest of the states lies in shells that aren't named, such as most elements' outer s, or in no orbital, as between the atoms. Most metals' empty p shells aren't projected on, so their neighbours' counts and shares take in part of that weight.", "The empty d shell of Sr is projected on for the shares, and not for the counts.", "The d shell of Sr is wide enough to take in part of the neighbours' states, so its weight at the Fermi level can be too high.", "These states are calculated without spin–orbit coupling, which would split Pb 6p."], "values": {"filled_shells": {"Pb 6s": {"electrons_per_atom": 1.7, "centre_eV": -8.39, "lower_mark_eV": -9.5, "upper_mark_eV": -6.1}, "Pb 6p": {"electrons_per_atom": 3.6, "centre_eV": -1.54, "lower_mark_eV": -3.1, "upper_mark_eV": -0.4}}, "states_at_the_fermi_level_per_eV_per_atom": 0.32, "mean_states_per_eV_per_atom_in_ranges_from_the_fermi_level": {"−1.5 to 0 eV": 0.52, "−0.3 to 0 eV": 0.37, "0 to 0.3 eV": 0.31, "0 to 1.5 eV": 0.28}, "shares_at_the_fermi_level_percent": {"Pb 6p": 69, "Sr 4d": 22, "Pb 6s": 2, "the rest": 7}, "states_at_the_fermi_level_per_eV_per_atom_of_its_element": {"Sr 4d": 0.32, "Pb 6s": 0.02, "Pb 6p": 0.63}}, "structure": {"cell": {"a": 4.957, "b": 10.052, "c": 14.591}, "sites": [["Li", "4g", 0, 0.3295, 0], ["Li", "8l", 0, 0.2109, 0.3606], ["Sr", "2b", 0, 0.5, 0.5], ["Sr", "4j", 0.5, 0, 0.2921], ["Pb", "2c", 0.5, 0.5, 0], ["Pb", "8l", 0, 0.1479, 0.1519]], "relaxed_in": "r²SCAN", "starting_structure": "a calculated one from the Alexandria database"}, "ground_state": {"method": "r²SCAN", "program": "our DFT code", "energy_above_hull_meV_per_atom": 26, "magnetic_order": "none"}, "notes_on_the_results": {"notes": ["Within 1.5 eV of the Fermi level the density of states, per eV and atom and averaged over about 0.1 eV, is highest (0.71) at −1.05 eV. Within 1.5 eV of the Fermi level it is lowest (0.088) at +1.05 eV.", "The remaining notes are on the crystal's structure and ground state.", "Spin–orbit coupling takes the ground state's density of states at the Fermi level from 0.32 to 0.23 per eV per atom."]}, "run_times": {"this_property": ["Our DFT code, r²SCAN single point with density of states, 2 runs (14 atoms, 8×8×8 k-mesh, 15×15×15 k-mesh for the density of states): 73 to 81 s each on 16 vCPUs (AMD EPYC).", "Of these, the runs added for the analysis of the shells (methods run: r²SCAN) used 19 vCPU-minutes.", "Of these, the runs added for the analysis of the Fermi level (methods run: r²SCAN) used 22 vCPU-minutes.", "A calculation may also rest on runs that weren't added for it."]}}